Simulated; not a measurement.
{"property": "adsorption energy", "adsorbate": "EtOH", "adsorbate_name": "ethanol", "adsorbate_formula": "C2H6O", "surface": "bare Cu(110)", "series": ["Adsorption of EtOH on bare Cu, changing the face"], "definition": "The energy of the slab with one adsorbate, less those of the relaxed clean slab and the free adsorbate, so that a negative one means binding. It has no zero-point, thermal or spin–orbit term.", "method": "Plane-wave PAW DFT, with a dipole correction and Gaussian smearing of 0.2 eV, extrapolated to none. r²SCAN+rVV10 relaxed the slabs at a cutoff of 570 eV with a shifted 2×2 mesh, and their energies are single points with a shifted 4×4 mesh. rev-vdW-DF2 and vdW-DF2 each relaxed the lowest structure and its references again, with no search of its own (so a looser form may be lower in it) and with the slab scaled to its own lattice, at 510 eV (570 for vdW-DF2). The free adsorbate is in a box, at Γ with 0.01 eV of smearing, relaxed from a conformer that the learned potential OrbMol chose. The DFT code's cutoffs are the middle of a smooth edge, and its single points have its search for lower electronic states. The slab's runs have no spin.", "slab": "The slab was cut from the bulk crystal, with 6 atomic layers. The lowest 2 are held at the bulk's places. Its cell has 72 Cu, and one adsorbate on one side, which is 0.93 per nm².", "search": "The learned potential PET-MAD with D3 and another learned potential proposed poses from 240 starts and 48 further moves. DFT took a few steps in 10 trials, and went on to relax 5. The search was for the whole molecule, and didn't look for its reactions, whose products may lie much lower. Starts were put in contact, so a barrier may lie between the gas and a structure here.", "known_errors": "Against 16 measured energies of NH₃ and small organic molecules on Cu, Ag, Au and Pt, r²SCAN+rVV10 failed our check. It missed them by 0.22 eV on average (31% of their mean), always binding too strongly, and changes between like cases by 0.22 eV (42%). The other methods' errors in the energies were 11% in rev-vdW-DF2, 34% in vdW-DF2 and 55% in RPBE (4 cases). Against the RPA on its own structures, on Cu, Ru, Mo and TiN, r²SCAN+rVV10 bound molecules more strongly by 0.42 eV on average (44%, in 38 cases), and atoms and radicals by 0.45 eV (12%, in 17). rev-vdW-DF2 did so by 21% and 13%. In 70 random cases, two searches that were at least as thorough as this one differed by over 0.05 eV in five (by up to 1.2 eV, or about 50%), and in a sixth only one of them found a minimum with the molecule whole. So a lower structure is missed in a few per cent or more. In 25 cases, 1.3 to 2 times the area moved the energy by 0.02 eV on average (1%), and 0.19 at most. On ten metallic faces two more held layers moved CO's and O's energies by 0.06 eV on average (2%), and by 0.13 at most.", "adsorption_energy_eV": {"r²SCAN+rVV10": -0.87, "rev-vdW-DF2": -0.68, "vdW-DF2": -0.54}, "agreement": "The 3 functionals agree on the sign. They span 0.33 eV, or 38% of r²SCAN+rVV10's value.", "log10_of_the_desorption_rate_per_s": {"about": "Only an estimate, which takes the binding energy for the barrier. Its prefactor of 1e16 per second is assumed, and could be off by two or three powers of ten. Each 0.1 eV of error in the energy is about another, and r²SCAN+rVV10 mostly binds too strongly, so the true rate is probably higher, and may lie outside the range. A reaction may come first.", "150 °C": {"r²SCAN+rVV10": 6, "range_over_the_functionals": [6, 10]}, "300 °C": {"r²SCAN+rVV10": 8, "range_over_the_functionals": [8, 11]}}, "in_r²SCAN+rVV10": {"geometry": {"about": "A bond here is a distance within 0.4 Å of the sum of two covalent radii, or 0.3 Å with H.", "binding": "Its O is bonded to 1 Cu of the surface.", "bonds_to_the_surface": {"adsorbate O (which had bonds to 1 C and 1 H) to surface Cu": {"ang": [2.08], "bond_index_ICOBI": [0.14]}}, "height_of_its_lowest_O_over_the_outermost_Cu_ang": 2.05, "its_most_changed_bonds_free_and_adsorbed_ang": {"C–O": [[1.426, 1.45]], "O–H": [[0.96, 0.971]]}, "angles_free_and_adsorbed_deg": {"at its bonded O": [[108.3], [109.4]]}, "largest_move_in_the_slab_but_for_H_ang": {"Cu": 0.06}, "shortest_distance_to_its_periodic_images_ang": 7.35}, "parts_of_the_energy_eV": {"straining_the_slab": 0.02, "straining_the_adsorbate": 0.02, "joining_the_two_in_those_shapes": -0.91}, "rVV10's_term_within_the_whole_eV": -0.27, "bader_charges_e": {"net_on_the_adsorbate's_atoms": -0.01, "at_its_closest_bonds_before_and_after": {"adsorbate O (which had bonds to 1 C and 1 H)": [-1.11, -1.13], "surface Cu": [0.0, 0.19]}}, "dipole_of_the_free_adsorbate_debye": 1.54, "work_function_clean_and_covered_eV": [4.53, 3.89], "d_band_centre_of_the_clean_site_from_the_fermi_level_eV": {"Cu": -2.43}, "other_relaxed_structures": [{"binding": "Its H is near enough to the surface's Cu for a long or partial bond.", "closest_bonds": ["adsorbate H (which had bonds to 1 C) to surface Cu, 2.19 Å"], "energy_from_the_same_zero_eV": -0.46}], "structure": {"about": "In Å, from the slab's nearest atom, with z along the outward normal.", "cell_ang": [[10.07, 0.0, 0.0], [0.0, 10.681, 0.0], [0.0, 0.0, 27.0]], "adsorbate": ["C -0.96 1.29 3.09", "C -1.10 -0.19 2.85", "O -0.01 -0.60 1.99", "H -1.02 1.84 2.15", "H -0.01 1.52 3.57", "H -1.77 1.64 3.73", "H -1.03 -0.76 3.78", "H -2.05 -0.43 2.36", "H -0.04 -1.57 1.86"], "nearest_atoms_of_the_slab": ["Cu 0.00 0.00 0.00", "Cu -2.55 -0.02 -0.09", "Cu 0.00 -3.60 -0.07", "Cu 0.00 3.54 -0.07", "Cu -2.52 3.54 -0.06", "Cu -1.26 -1.80 -1.20", "Cu 2.54 -0.02 -0.08", "Cu 1.26 -1.80 -1.20", "Cu -1.26 1.76 -1.20", "Cu -2.51 -3.58 -0.06", "Cu 2.51 -3.58 -0.06", "Cu -5.04 -0.02 -0.06"]}}, "as_the_other_functionals_relaxed_it": {"rev-vdW-DF2": {"lattice_longer_by_percent": 1.3, "bond_from_its_O_to_Cu_ang": 2.11}, "vdW-DF2": {"lattice_longer_by_percent": 5.4, "bond_from_its_O_to_Cu_ang": 2.23}}, "orbital_levels_from_the_vacuum_eV": {"about": "An empty level within 1.2 eV of the vacuum is left out.", "r²SCAN+rVV10": {"free_adsorbate": {"highest_filled": -6.51}}}, "runs_below": "They are those on the slab with its adsorbate, and any that ran out of memory. The references' had like inputs, and are left out with their warnings. The first steps were stopped after six on purpose, which the DFT code can call a failure.", "run_times": ["relaxations with a learned potential, and not DFT (81 atoms): 28 s on one shared H100.", "search for poses with the learned potential PET-MAD-S 1.6.0 and D3 (81 atoms): 958 s on 16 vCPUs (AMD EPYC).", "r²SCAN+rVV10 first steps from several poses in the DFT code, 3 runs (81 atoms): 515 to 4,010 s each on 8 vCPUs (AMD EPYC, Intel Xeon).", "r²SCAN+rVV10 relaxation, 5 runs (81 atoms): 93 to 985 s each on 8 vCPUs (AMD EPYC, Intel Xeon).", "r²SCAN+rVV10 single point, 4 runs (81 atoms): 266 to 748 s each on 16 vCPUs (AMD EPYC, Intel Xeon).", "rev-vdW-DF2 relaxation (81 atoms): 748 s on 8 vCPUs (Intel Xeon).", "rev-vdW-DF2 single point (81 atoms): 302 s on 16 vCPUs (Intel Xeon).", "vdW-DF2 relaxation (81 atoms): 1,256 s on 8 vCPUs (Intel Xeon).", "vdW-DF2 single point (81 atoms): 114 s on 16 vCPUs (AMD EPYC)."]}